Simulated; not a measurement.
{"formula": "RbCeON", "space_group": "R3m", "property": "spin–orbit splittings at the band edges", "method": {"name": "r²SCAN with spin–orbit coupling", "program": "dft", "known_error": "In our tests on 11 semiconductors with no atom heavier than tellurium, r²SCAN's split-off energies were typically 5% under the measured ones (in Carrier and Wei, arXiv:cond-mat/0403409), while its gaps are usually too narrow, and its spin splittings have had only one test against measurement (Sakano et al., arXiv:1205.3005)."}, "notes": ["The bands, and so the gap, were made self-consistent with spin–orbit coupling, with no atom moved.", "Coordinates of k are in the reciprocal axes of the conventional cell.", "The remaining notes are on the crystal's structure and ground state.", "The gap in r²SCAN is typically 20 to 30% too narrow, by our tests."], "caution": "Some of these results are doubtful; see the notes after them.", "values": {"r²SCAN_gap_without_the_coupling_eV": 1.78, "r²SCAN_gap_with_the_coupling_eV": 1.66, "valence_top_at": "near k = (0.05, 0.48, 0.95)", "conduction_bottom_at": "Γ", "valence_spin_splitting_meV": 57, "valence_spin_splitting_coefficient_α_eV_Å": 0.35, "conduction_spin_splitting_meV": 0, "conduction_spin_splitting_coefficient_α_eV_Å": "under 0.05"}, "structure": {"cell": {"a": 3.604, "c": 20.038}, "sites": [["Rb", "3a", 0, 0, 0], ["Ce", "3a", 0, 0, 0.1701], ["O", "3a", 0, 0, 0.7773], ["N", "3a", 0, 0, 0.5547]], "relaxed_in": "r²SCAN", "starting_structure": "a calculated one from the Alexandria database"}, "ground_state": {"method": "r²SCAN", "program": "dft", "energy_above_hull_meV_per_atom": 14, "magnetic_order": "none"}, "notes_on_the_results": {"notes": ["r²SCAN's gap with the coupling, 1.66 eV, is well under HSE06's with spin–orbit coupling, 3.06, which can make the spin splittings many times too large.", "Without the coupling, neither edge is a threefold level that lies clear of the other bands, so no split-off energy is given.", "Spins at the valence edge: the band's two branches lie 57 meV apart. The edge lies 0.085 Å⁻¹ from the zone-boundary point k = (0, 0.5, 1), where time reversal makes them meet, and 16 meV higher than the band there. Near that point they part by 2αk, with a linear coefficient α of 0.35 eV Å along [1 0 0] and next to nothing across it. The spins keep mostly to one axis, roughly along [1 3 −1]. Their component along it makes up 100% of their squared length, with each direction of k weighted by its splitting squared. The points that are equivalent to it, or nearly, have other axes, and over them all the share is 60%. Rashba's pattern makes up 56% of the spins' squared length, with the same weights.", "Spins at the conduction edge: the band's two branches lie within 1 meV of each other. Near Γ they have no splitting that is linear in k, or one with a coefficient under 0.05 eV Å. The fit gives about 0.008, which is too small to be resolved here."]}, "run_times": {"this_property": ["r²SCAN+SOC single point with band energies (4 atoms, 196 k-points, with a search for the band edges over many further k-points): 29 s on 4 vCPUs (Intel Xeon)."]}}